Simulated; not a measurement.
{"formula": "Ag(BF4)3", "space_group": "R3c", "property": "piezoelectric response", "method": {"name": "r²SCAN, from the Berry phases and stresses of strained cells, the Born charges and the vibrations at Γ, at 0 K", "program": "dft", "known_error": "In our tests of r²SCAN on three crystals like wurtzite, d₃₃ was 2 to 20% from the measured one, and a soft crystal's coefficients, or those whose electrons' and atoms' parts largely cancel, can be much further off; none of those tests was on a magnet."}, "notes": ["The remaining notes are on the crystal's structure and ground state.", "r²SCAN can choose the wrong magnetic order, or give one to a crystal that really has none."], "caution": "Some of these results are doubtful; see the notes after them.", "values": {"largest_longitudinal_e_C_per_m2": null, "largest_longitudinal_d_pC_per_N": null, "largest_shear_d_pC_per_N": null, "size_of_hydrostatic_d_pC_per_N": null, "largest_longitudinal_g_mV_m_per_N": null, "largest_thickness_coupling_k2_percent": null, "largest_shear_thickness_coupling_k2_percent": null, "largest_clamped_film_e31f_C_per_m2": null, "largest_harvesting_figure_GPa": null, "e_C_per_m2": null, "d_pC_per_N": null}, "structure": {"cell": {"a": 7.968, "c": 23.137}, "sites": [["Ag", "6a", 0, 0, 0], ["B", "18b", 0.006, 0.2843, 0.1119], ["F", "18b", 0.0612, 0.2268, 0.4415], ["F", "18b", 0.0677, 0.5181, 0.4451], ["F", "18b", 0.0707, 0.2364, 0.0586], ["F", "18b", 0.0846, 0.2443, 0.1577]], "relaxed_in": "r²SCAN", "starting_structure": "a calculated one from the Alexandria database"}, "ground_state": {"method": "r²SCAN", "program": "dft", "energy_above_hull_meV_per_atom": 55, "magnetic_order": "ferromagnetic"}, "notes_on_the_results": {"notes": ["Those differ slightly, which adds to the error of any difference between the runs, and can by itself fail a check.", "No reliable coefficients were found. The lowest vibration at Γ has a frequency of 17i cm⁻¹, which is within its error of zero, so the calculation can't tell whether the crystal would distort. That vibration's kinetic energy is 90% F.", "The remaining notes are on the crystal's structure and ground state.", "Without a U, the gap in r²SCAN of a compound with moments on an open d shell can be several times too narrow."]}, "run_times": {"this_property": ["r²SCAN finite-difference Γ-point phonons with their ground state (32 atoms, 108 k-points, spin-polarised): 30 min on 16 vCPUs (Intel Xeon).", "r²SCAN single point with Berry-phase polarisation, 33 runs (32 atoms, 5×5×5 k-mesh, spin-polarised): 45 s to 2.6 min each on 16 vCPUs, summing to 62 min.", "HSE06 single point (32 atoms, 25 k-points, spin-polarised): 2.3 min on 16 vCPUs (Intel Xeon).", "HSE06 DFPT permittivity and Born charges with their ground state (32 atoms, 25 k-points, further k-points of its own for the field's response, spin-polarised): 18 min on 32 vCPUs (Intel Xeon).", "r²SCAN finite-difference Γ-point phonons with their ground state (32 atoms, 432 k-points, spin-polarised): 4.4 h on 16 vCPUs (Intel Xeon).", "Together these used 106 vCPU-hours."]}}